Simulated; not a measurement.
{"formula": "GaAl7N8", "space_group": "Cm", "property": "point defect", "of": {"defect": "Si on Al's site", "site": ["Al", "4b", 0.2511, 0.2502, 0.5007]}, "method": {"name": "DD-RSH-CAM supercell at one k-point, with the atoms relaxed from where r²SCAN left them after a search in PBEsol, and corrected for its size, with r²SCAN's changes of energy in a larger supercell of 128 atoms", "program": "VASP 6.6.1, with our DFT code for the band gap and the permittivities, and pydefect 0.10.1 for the correction", "known_error": "Seventeen donors' levels were 0.19 eV from measured ones on average, but the six deeper than 0.1 eV were 0.4 off and the worst 1.7; those tests had no larger supercell and no relaxation in the hybrid."}, "notes": ["VASP then relaxed the perfect cell and three of the defect's structures in DD-RSH-CAM, on the same lattice. The perfect cell's atoms moved by up to 0.01 Å, which gained 0.01 eV, and the defect's structures were given the same moves beforehand. The valence-band top is the perfect cell's highest level, moved by r²SCAN's step from its k-point to the true top, and the gap of 6.1 eV is DD-RSH-CAM's by our DFT code. DD-RSH-CAM's share of exact exchange falls from 100% at short range to 23% at long range, which is the inverse of the crystal's electronic permittivity, and is half way between at 0.3 Å.", "A DX centre isn't ruled out, since the search has missed that deep state of charge −1 in other such donors. Only the nearest neighbours are listed, so longer bonds may be left out. An element's sites are numbered in the order in which the structure lists them.", "A shallow level's depth isn't the hybrid's own, since the model takes its mass and permittivity from the study in r²SCAN.", "The remaining notes are on the crystal's structure and ground state.", "The gap in r²SCAN is typically 20 to 30% too narrow, by our tests."], "values": {"host_band_gap_eV": 6.05, "stable_charges": [1, 0], "further_charges_may_be_stable": true, "transition_levels": [{"charges": "+1/0", "above_valence_band_eV": 5.99, "below_conduction_band_eV": 0.06, "kind": "shallow donor"}]}, "structure": {"cell": {"a": 10.018, "b": 6.231, "c": 7.364, "beta": 132.88}, "sites": [["Ga", "2a", 0, 0, 0], ["Al", "2a", 0.0854, 0, 0.6667], ["Al", "2a", 0.5012, 0, 0.0005], ["Al", "2a", 0.5827, 0, 0.666], ["Al", "4b", 0.2511, 0.2502, 0.5007], ["Al", "4b", 0.3348, 0.2494, 0.1681], ["N", "2a", 0.3109, 0, 0.0007], ["N", "2a", 0.3929, 0, 0.6667], ["N", "2a", 0.8053, 0, 1], ["N", "2a", 0.8928, 0, 0.6602], ["N", "4b", 0.0613, 0.2506, 0.5007], ["N", "4b", 0.1471, 0.2547, 0.1709]], "relaxed_in": "r²SCAN", "starting_structure": "an ordered model of a disordered alloy, made by putting other elements into a structure from the Materials Project or the Crystallography Open Database and relaxing it with the learned potential PET-OMat"}, "ground_state": {"method": "r²SCAN", "program": "our DFT code", "energy_above_hull_meV_per_atom": 3, "magnetic_order": "none"}, "notes_on_the_results": {"notes": ["Charges from +1 to −1 were calculated, in a supercell of 64 atoms whose images lie 9.6 Å apart. There, at one mean-value k-point, away from Γ, VASP relaxed 37 defect structures with PBEsol, and then, with r²SCAN, the best at each charge that the defect held. A relaxation stops, often at its first step in the second functional, once it is predicted to gain under 4 meV more in the first or 8 meV in the second, and that gain is counted. One that runs out of steps may have up to 50 meV left. The size correction (after Kumagai and Oba) uses a static permittivity of 7.9 to 9.2 by axis. Each of three sites of Al had its own search through the charges. The numbers here are for the site Al4, on which the defect costs least in r²SCAN, to within 0.05 eV, at a charge of 0. Of the five sites that Al has, only three were calculated.", "With r²SCAN, VASP also relaxed the states that are stable or nearly so in a larger supercell, of 128 atoms whose images lie 11.8 Å apart, and corrected them likewise. That changed their energies by +0.01 eV at +1 and +0.01 eV at 0. DD-RSH-CAM wasn't run in that cell, and its energies at those charges are given the same changes.", "As the Fermi level rises through the gap, the defect's charge goes from +1 to 0. (+1/0) is shallow: no deeper state of its electron was found, and a hydrogen-like model with a calculated band mass of 0.3 free-electron masses binds it by roughly 0.059 eV. No negative state was found to be stable in the gap (but no starting structure put a second electron into the first one's distortion).", "Counting from the valence-band top, the study from r²SCAN's energies, in HSE06's gap of 5.2 eV, has (+1/0) at 5.13 eV. That puts (+1/0) 0.09 eV below HSE06's conduction-band bottom. That study's energy at a charge of 0 isn't plain r²SCAN's, whose self-interaction tends to spread a carrier. The trapped electron's energy is taken from its orbital, as calculated in the same structure without that carrier. Not all of that study's levels are settled.", "At a charge of +1, it has 4 N at 1.77 Å, where Al had 4 N at 1.89 Å.", "The defect's own relaxation in DD-RSH-CAM gained 0.01 eV at +1, 0.03 eV at 0 and 0.02 eV at −1.", "The levels on the other sites are only for information, and are from r²SCAN's energies in the first supercell, counted from HSE06's valence-band top. On Al5 it costs 0.04 eV more in mid-gap, and has (+1/0) at 5.16 eV. On Al1 it costs 0.07 eV more in mid-gap, and has (+1/0) at 5.12 eV."]}, "run_times": {"this_property": ["Our DFT code, r²SCAN DFPT permittivity and Born charges with their ground state (16 atoms, 63 k-points, 63-point k-mesh for the density and further k-points of its own for the field's response): 26 s on 4 vCPUs (Intel Xeon 6975P-C).", "Our DFT code, RPA@r²SCAN dielectric matrix at one q-point with its ground state (16 atoms, 4 k-points, 703 empty bands, 150 eV screening cutoff): 12 s on 16 vCPUs (AMD EPYC).", "Our DFT code, DD-RSH-CAM single point (16 atoms, 32 k-points): 19 s on 16 vCPUs (AMD EPYC 9R45).", "Our DFT code, r²SCAN single point (16 atoms, 63 k-points): 11 s on 4 vCPUs (Intel Xeon Platinum 8259CL).", "Our DFT code, HSE06 single point (16 atoms, 32 k-points): 27 s on 16 vCPUs (Intel Xeon).", "Our DFT code, r²SCAN single point with band energies (16 atoms, 108 k-points, bands at 4 k-points): 22 s on 4 vCPUs (Intel Xeon Platinum 8259CL).", "Our DFT code, r²SCAN DFPT Γ-point phonons, permittivity and Born charges with their ground state (16 atoms, 63 k-points, 63-point k-mesh for the density and further k-points of its own for the field's response): 81 s on 4 vCPUs (Intel Xeon 6975P-C).", "pydefect, finite-size charge corrections, 52 runs: 1 to 4 s each on 4 vCPUs (AMD EPYC), summing to 1.9 min.", "Its runs, timed or not, include those on the perfect crystal, and the semilocal search for the defect's structures."]}}